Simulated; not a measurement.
{"material": "amorphous W₅₃Y₄₇", "family": "amorphous metals", "design": {"base": "W", "second": "Y", "second_percent": 47, "third": null, "third_percent": 0, "fourth": null, "fourth_percent": 0}, "nominal_atomic_percent": {"W": 53.0, "Y": 47.0}, "method": "One cell of this glass, which learned potentials quenched from the melt and DFT then relaxed. One cell's values scatter about the glass's. So fast a quench leaves more disorder than a real glass has, and the composition may really crystallise or unmix. VASP then calculated the cells in r²SCAN at one k-point, without spin. A cell counts as relaxed if no force is over 0.15 eV/Å. For the moduli, our DFT code relaxed the atoms of this cell further, to a tolerance of 0.01 eV/Å, in r²SCAN at one k-point, at VASP's volume and with spin treated as in VASP. Atoms moved by up to 0.17 Å, so the moduli are of a slightly different structure from the other values'. Our DFT code then relaxed the atoms again under each of six strains, at ±1%. A cell gives no moduli if an atom then moves by over 0.15 Å. One k-point is coarse for a metal, so a finer mesh could move the moduli either way. The moduli are Voigt's averages, an upper bound. Neighbours are counted within the mean of their solid-angle shells, and their means are over the atoms. The mean bond length is over all those pairs. The check against measurements used each kind of bond's median instead, and not this mean. The formation energy is from the elements' crystals and molecules, whose runs had their own cutoff and k-meshes, with no correction.", "check_against_measurements": {"summary": "Against measurements on amorphous metals, this method's mean error, and its root-mean-square error in a change, were: density 3% high and 9% (31 cases); Young's modulus 9% low and 17% (58 cases, and 2 with no value). Over amorphous materials of all sorts, they were 1% high and 2% for 50 bond lengths, and 1% high and 13% for 53 coordination numbers. No formation energy or thermal conductivity was compared. Magnetisations were compared almost only for alloys rich in Fe, Co and Ni. The spins start parallel, so a dilute alloy can keep a moment here and really be no ferromagnet, as Co₄₅Y₅₅ did, with 0.12 T. Moduli for which DFT relaxed the atoms under strain, as here, weren't compared with measurements. In those that were, a learned potential proposed how the atoms shift, which relaxes them less fully, and so gives stiffer values. So this record's method is probably further below measured moduli, on average, than that comparison shows.", "properties": {"density": {"bar": "missed, with an error in a change of 9%, against a bar of 5.5% and 80% for predicting no change", "least_change_taken_as_resolved": "10%"}, "Young's modulus": {"bar": "unchecked", "least_change_taken_as_resolved": "22%"}}}, "caution": "Some of these results are doubtful; see the notes after them.", "atoms_in_the_cell": {"W": 54, "Y": 48}, "density_g_per_cm3": 9.635, "youngs_modulus_gpa": 56.648, "mean_coordination": 12.078, "mean_bond_length_angstrom": 3.229, "formation_energy_ev_per_atom": 0.383, "bulk_modulus_gpa": 69.48, "shear_modulus_gpa": 20.764, "failures": [], "structure_from_the_learned_potential": {"cubic_cell_side_angstrom": 13.492, "positions_angstrom": {"W": [[12.04, 9.798, 11.578], [2.513, 11.306, 8.569], [1.504, 8.244, 5.418], [3.694, 13.137, 6.78], [1.353, 3.626, 9.243], [5.752, 7.721, 6.299], [7.781, 9.372, 7.277], [8.482, 8.469, 9.978], [3.775, 4.794, 10.451], [8.368, 6.334, 12.296], [2.285, 13.401, 4.46], [7.518, 6.583, 7.968], [3.283, 8.639, 7.589], [7.94, 3.81, 11.181], [7.146, 10.713, 0.448], [6.573, 9.078, 11.68], [4.683, 11.741, 4.714], [7.49, 13.263, 9.976], [6.995, 10.816, 9.43], [10.423, 8.199, 2.652], [1.62, 6.211, 13.279], [8.167, 6.687, 1.58], [4.985, 10.477, 7.209], [6.011, 11.949, 11.743], [3.892, 3.644, 8.303], [0.555, 9.972, 7.574], [8.949, 8.748, 13.482], [5.29, 10.1, 2.473], [4.997, 12.32, 0.592], [4.12, 13.304, 2.761], [5.32, 1.453, 8.003], [6.139, 8.041, 0.593], [6.714, 9.926, 4.931], [11.553, 9.003, 0.405], [4.399, 9.936, 13.265], [9.142, 5.578, 9.679], [7.946, 9.327, 2.636], [5.908, 7.606, 3.278], [4.71, 6.252, 8.36], [12.632, 8.038, 6.808], [5.742, 8.52, 9.045], [11.398, 7.268, 4.838], [10.631, 7.602, 11.134], [11.878, 9.072, 9.131], [2.319, 10.85, 5.808], [1.067, 5.183, 11.144], [4.9, 12.645, 9.189], [6.395, 6.384, 10.623], [3.983, 9.015, 4.746], [6.518, 4.186, 9.232], [10.612, 6.442, 0.371], [12.819, 6.943, 12.49], [9.944, 7.79, 7.88], [4.246, 10.247, 10.318]], "Y": [[10.011, 4.795, 6.591], [13.12, 4.146, 0.72], [13.365, 7.022, 2.285], [5.411, 1.899, 1.264], [5.446, 1.8, 11.026], [11.015, 4.346, 11.588], [3.538, 5.948, 5.292], [5.5, 5.109, 13.299], [8.697, 3.714, 0.558], [12.763, 2.361, 4.177], [8.685, 2.273, 3.902], [12.957, 9.825, 4.129], [3.739, 7.484, 11.488], [13.476, 1.886, 11.431], [1.118, 8.851, 10.323], [8.394, 7.136, 4.908], [11.059, 1.341, 1.195], [9.257, 11.12, 11.715], [2.419, 0.958, 9.254], [10.551, 5.019, 3.075], [12.257, 5.904, 9.092], [2.639, 3.568, 2.797], [9.93, 11.43, 8.534], [10.193, 0.994, 11.042], [6.357, 4.702, 3.055], [0.103, 5.346, 5.348], [12.598, 12.192, 13.227], [12.27, 2.402, 8.159], [8.497, 2.12, 8.328], [2.651, 3.223, 12.752], [6.299, 4.332, 6.31], [10.469, 0.222, 5.722], [9.923, 10.088, 5.271], [0.265, 12.966, 6.625], [1.71, 6.312, 8.154], [1.094, 9.393, 0.009], [13.138, 12.055, 9.839], [10.033, 11.3, 1.75], [12.843, 12.836, 3.246], [3.295, 7.417, 1.984], [7.892, 0.309, 13.263], [5.149, 1.545, 4.886], [2.395, 10.878, 2.575], [7.084, 12.626, 6.779], [1.579, 0.68, 1.305], [7.25, 12.524, 3.126], [2.773, 12.296, 11.842], [2.117, 2.514, 6.244]]}}, "structure_relaxed_by_dft": {"cubic_cell_side_angstrom": 13.474, "positions_angstrom": {"W": [[12.12, 9.717, 11.525], [2.663, 11.312, 8.549], [1.624, 8.369, 5.394], [3.728, 13.204, 6.831], [1.306, 3.581, 9.203], [5.752, 7.727, 6.295], [7.761, 9.376, 7.254], [8.488, 8.397, 9.884], [3.791, 4.721, 10.369], [8.412, 6.264, 12.229], [2.3, 13.385, 4.593], [7.528, 6.547, 7.977], [3.275, 8.629, 7.512], [7.94, 3.82, 11.09], [7.157, 10.713, 0.481], [6.615, 8.997, 11.732], [4.679, 11.791, 4.713], [7.544, 13.209, 9.963], [7.017, 10.77, 9.43], [10.397, 8.23, 2.629], [1.6, 6.366, 13.226], [8.124, 6.614, 1.682], [5.001, 10.503, 7.176], [6.054, 11.858, 11.739], [3.755, 3.677, 8.122], [0.614, 9.991, 7.604], [8.853, 8.613, 0.062], [5.273, 10.131, 2.466], [5.017, 12.357, 0.599], [4.0, 13.355, 2.739], [5.344, 1.525, 8.085], [6.133, 8.003, 0.743], [6.717, 9.973, 4.909], [11.475, 8.96, 0.349], [4.435, 9.945, 13.296], [9.214, 5.489, 9.55], [7.926, 9.304, 2.661], [5.876, 7.619, 3.442], [4.657, 6.278, 8.296], [12.758, 8.047, 6.692], [5.742, 8.502, 9.032], [11.199, 7.323, 5.013], [10.587, 7.507, 11.065], [11.883, 8.977, 9.107], [2.273, 10.95, 5.824], [1.179, 5.242, 11.096], [5.001, 12.658, 9.227], [6.497, 6.277, 10.426], [3.995, 9.096, 4.7], [6.169, 3.904, 9.282], [10.606, 6.386, 0.32], [12.781, 6.908, 12.391], [9.984, 7.839, 7.706], [4.311, 10.191, 10.314]], "Y": [[10.128, 4.812, 6.578], [13.01, 4.172, 0.713], [13.255, 7.026, 2.209], [5.404, 1.899, 1.333], [5.376, 1.627, 11.249], [10.992, 4.21, 11.449], [3.523, 5.885, 5.212], [5.673, 5.059, 13.071], [8.731, 3.714, 0.549], [12.306, 2.628, 4.445], [8.522, 2.399, 3.86], [12.906, 9.848, 4.047], [3.868, 7.446, 11.576], [0.079, 1.914, 11.489], [1.23, 8.687, 10.242], [8.374, 7.139, 4.941], [11.06, 1.366, 1.315], [9.316, 10.969, 11.729], [2.503, 1.013, 9.315], [10.513, 5.103, 3.049], [12.321, 5.926, 9.052], [2.215, 3.097, 2.993], [10.006, 11.372, 8.529], [10.29, 0.792, 11.055], [6.093, 4.765, 2.894], [0.103, 5.456, 5.288], [12.545, 12.129, 13.254], [12.122, 2.314, 8.267], [8.491, 2.229, 8.302], [2.719, 3.476, 12.952], [6.365, 4.431, 6.268], [10.307, 0.203, 5.531], [9.909, 10.175, 5.243], [0.049, 12.879, 6.674], [1.716, 6.243, 8.048], [1.103, 9.379, 13.383], [13.278, 12.005, 9.937], [10.047, 11.321, 1.811], [13.051, 13.13, 3.328], [3.263, 7.411, 2.043], [7.947, 0.241, 13.262], [5.106, 1.631, 4.931], [2.388, 10.868, 2.552], [7.104, 12.669, 6.748], [1.701, 0.55, 0.938], [7.221, 12.589, 3.1], [2.83, 12.216, 11.796], [1.836, 2.441, 6.291]]}}, "notes_on_the_results": {"known_limit": "A later test found that the cells of amorphous W₅₃Y₄₇ have partly unmixed. On average, W is 68% of the atoms in a cell's richer half and 33% in the other, where a random mix would give about 61% and 45%. The means over the cells may therefore depend on their size, and needn't be a uniform film's."}, "run_times": ["melt and quench on the learned potential PET-MAD-S 1.6, 6 runs (98 to 102 atoms): 3,954 to 7,108 s each on 4 vCPUs (AMD EPYC, Intel Xeon).", "tight r²SCAN relaxation in our DFT code, 6 runs (98 to 102 atoms): 46 to 120 s each on 16 vCPUs (AMD EPYC, Intel Xeon).", "r²SCAN relaxations in our DFT code at a strain of each sign, 26 runs (98 to 102 atoms): 58 to 174 s each on 16 vCPUs (AMD EPYC, Intel Xeon)."]}